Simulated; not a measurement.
{"formula": "CuMg2V2O8", "space_group": "P2_1/c", "property": "relaxed structure and formation energy", "method": {"name": "r²SCAN", "program": "dft", "known_error": "On oxides and halides in our tests, it missed measured formation enthalpies by 0.07 eV per atom and volumes by 1% on average. Its competing phases and elements may have used any of our builds. Put on one zero, their energies agreed within 0.13 meV per atom in nine of ten, but about one magnetic run in fifty ended in another state."}, "notes": ["A learned potential took the relaxation's first steps, and DFT finished it. No distortion of lower symmetry was looked for, except any that an order of spins or orbitals brings, so the crystal may be unstable against one.", "The hull is built from a list of measured and predicted phases of these elements, in the same method. Most of those were relaxed by a learned potential and then loosely by DFT, which in a few left the potential's cell as it was.", "In our tests the cohesive energies of 22 transition metals missed by 0.4 eV per atom on average, and a compound carries its elements' errors in proportion.", "A label such as O1 counts that element's sites, in the structure's order.", "A crystal with this formula and space group has been made, but this one began from another, predicted structure, and needn't have the same arrangement of atoms.", "The formation energy is relative to fcc Cu, hcp Mg, bcc V and O₂ molecules.", "r²SCAN can choose the wrong magnetic order, or give one to a crystal that really has none."], "caution": "Some of these results are doubtful; see the notes after them.", "values": {"formation_energy_eV_per_atom": -2.45, "energy_above_hull_meV_per_atom": 23, "cohesive_energy_eV_per_atom": 5.48, "band_gap_eV": 1.26, "gap_is_direct": false, "least_direct_gap_eV": 1.36, "density_g_per_cm3": 3.97, "volume_Å3_per_atom": 11.0, "magnetic_order": "ferromagnetic", "kind_of_order_is_decided_in_this_method": false, "net_moment_μB_per_formula_unit": 1.0, "dimensions_of_bonding": 3, "is_polar": false, "nearest_neighbours_Å": {"V–O": 1.66, "Cu–O": 1.92, "Mg–O": 2.03}, "neighbours": {"Cu": "6 O (2 at 1.92, 2 at 1.99 and 2 at 2.37 Å) [CuO₆ octahedron, uneven bonds, angles 77 to 103°]", "Mg": "6 O at 2.03 to 2.20 Å [MgO₆ octahedron, angles 82 to 102°]", "V": "4 O at 1.66 to 1.82 Å [VO₄ tetrahedron]", "O1": "1 V at 1.82 Å, 1 Cu at 1.92 Å and 2 Mg at 2.12 and 2.20 Å", "O2": "1 V at 1.72 Å, 1 Cu at 1.99 Å and 1 Mg at 2.09 Å", "O3": "1 V at 1.66 Å, 1 Mg at 2.10 Å and 1 Cu at 2.37 Å", "O4": "1 V at 1.71 Å and 2 Mg at 2.03 and 2.05 Å"}, "shortest_distances_of_other_pairs_Å": {"Cu–Mg": 2.98, "Mg–Mg": 3.07, "Cu–V": 3.28, "Mg–V": 3.31, "V–V": 3.45}, "lowest_mixture_of_other_formulas": [{"formula": "Mg2V2O7", "space_group": "P2_1/c", "share_of_atoms": 0.846, "formation_energy_eV_per_atom": -2.782, "structure_is_from": "the Materials Project"}, {"formula": "CuO", "space_group": "C2/c", "share_of_atoms": 0.154, "formation_energy_eV_per_atom": -0.771, "structure_is_from": "the Materials Project"}], "energy_above_that_mixture_meV_per_atom": 23}, "structure": {"cell": {"a": 5.781, "b": 8.062, "c": 6.142, "beta": 92.73}, "sites": [["Cu", "2a", 0, 0, 0], ["Mg", "4e", 0.2807, 0.2494, 0.752], ["V", "4e", 0.2353, 0.6303, 0.9846], ["O", "4e", 0.0183, 0.2382, 1.0004], ["O", "4e", 0.2238, 0.5058, 0.7568], ["O", "4e", 0.246, 0.5077, 0.2024], ["O", "4e", 0.4873, 0.7416, 0.9903]], "relaxed_in": "r²SCAN", "before_relaxation": {"source": "a calculated one from the Open Quantum Materials Database", "space_group": "P2_1/c", "cell": {"a": 5.765, "b": 8.055, "c": 6.091, "beta": 93.06}, "sites": [["Cu", "2a", 0, 0, 0], ["Mg", "4e", 0.2809, 0.2485, 0.7522], ["V", "4e", 0.2347, 0.6301, 0.9871], ["O", "4e", 0.0209, 0.2394, 0.9971], ["O", "4e", 0.2257, 0.5036, 0.7567], ["O", "4e", 0.2504, 0.5069, 0.2108], ["O", "4e", 0.4874, 0.7445, 0.9909]]}}, "notes_on_the_results": {"notes": ["Another state ties with parallel spins, which are shown by convention.", "The lowest orders that were compared lie within 1 meV per magnetic atom of each other, so in this method the crystal would order only below about 10 K, if at all, unless other pairs of spins couple more strongly.", "Through its 6 O, Cu shares edges with 4 Mg, and corners with 6 V. Through its 6 O, Mg shares edges with 2 Cu and 2 Mg, and corners with 6 V. Through its 4 O, V shares corners with 3 Cu and 6 Mg.", "Another structure of this formula, one from the Materials Project in space group P2_1/c too but with its atoms arranged differently, lies 15 meV per atom below the crystal. That structure has a formation energy of −2.465 eV per atom and 11.0 Å³ per atom, and is listed with 26 atoms in its primitive cell. On its own mesh of k-points, that structure's gap is 1.4 eV in r²SCAN (a full calculation may find another magnetic order, and a gap that differs by about 1 eV).", "The magnetic order is undecided, since the lowest states are too close to rank with confidence.", "The gap depends on the order: in r²SCAN and on the same k-points, another state, with opposed spins and no net moment, has a gap that is 0.11 eV wider.", "The band gap is indirect, from the zone-boundary point k = (0, 0.5, 0.5) to Γ. Both edges of the gap belong to the minority spin. The least direct gap within one spin lies at Γ. Here k is in the reciprocal axes of the conventional cell.", "Without a U, the gap in r²SCAN of a compound with moments on an open d shell can be several times too narrow."]}, "run_times": {"relaxation_and_ground_state": ["The learned potential PET-OMat, first guess at the structure, which DFT may not use (26 atoms): 12 s on 4 vCPUs (AMD EPYC).", "r²SCAN single point, 12 runs (spin-polarised): from 9 s (26 atoms, 24 k-points, light settings) to 55 s (52 atoms, 72 k-points) on 16 vCPUs (AMD EPYC), summing to 4.0 min.", "r²SCAN single point, 4 runs (26 atoms, 24 k-points, light settings): from 12 s to 20 s (spin-polarised) on 4 vCPUs (AMD EPYC), summing to 67 s.", "r²SCAN relaxation (26 atoms, 36 k-points, spin-polarised, 7 steps): 20 s on 16 vCPUs (AMD EPYC).", "r²SCAN single point with band energies, 2 runs (26 atoms, 144 k-points, spin-polarised): 29 s (bands at 30 k-points) and 40 s (bands at 99 k-points) on 16 vCPUs (AMD EPYC).", "Together these used 94 vCPU-minutes."]}}